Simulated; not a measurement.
{"formula": "CrSnSeF2", "space_group": "P4/mmm", "property": "electric field gradients and quadrupole couplings", "method": {"name": "r²SCAN", "program": "dft", "known_error": "In our tests on 74 crystals, none a known magnet or with a U, 83 quadrupole couplings lay typically 10% from the measured ones, but small ones can be far off, and in four salts with nearly degenerate d orbitals Fe's Mössbauer splittings were mostly 1.6 to 3 times too large."}, "notes": ["The gradients are for atoms at rest. Vzz is the tensor's principal value of largest size. A coupling is the size of eQVzz/h, for the isotope's tabulated quadrupole moment Q (Stone, IAEA, INDC(NDS)-0833, 2021).", "Spin–orbit coupling is left out, which can move the gradients at and beside Sn. In our tests it moved some heavy elements' by next to nothing, and Bi's in Bi₂Se₃ by over half.", "The gradients are those of the magnetic state, whose order, uneven filling of the orbitals or slight distortion can give a site a gradient or an asymmetry that the structure's symmetry forbids. Where it makes a site's atoms differ, the largest is given. An NQR line leaves out the hyperfine field of that order, which would split it.", "The remaining notes are on the crystal's structure and ground state.", "Without a U, r²SCAN can turn an insulating oxide or halide with moments into a metal.", "r²SCAN can give a metal moments that are too large, or that the real one lacks, and can choose the wrong order."], "caution": "Some of these results are doubtful; see the notes after them.", "structure": {"cell": {"a": 4.074, "c": 5.457}, "sites": [["Cr", "1a", 0, 0, 0], ["Sn", "1d", 0.5, 0.5, 0.5], ["Se", "1b", 0, 0, 0.5], ["F", "2f", 0, 0.5, 0]], "relaxed_in": "r²SCAN", "starting_structure": "a calculated one from the Alexandria database"}, "values": {"sites": {"Cr": {"Vzz_1e21_V_per_m2": -3.86, "asymmetry": 0.0, "Vzz_axis": "along c", "isotope": "53Cr", "quadrupole_coupling_size_MHz": 14.0, "highest_NQR_line_MHz": 6.99}, "Sn": {"Vzz_1e21_V_per_m2": 21.7, "asymmetry": 0.0}, "Se": {"Vzz_1e21_V_per_m2": null}, "F": {"Vzz_1e21_V_per_m2": 11.1, "asymmetry": 0.04}}}, "ground_state": {"method": "r²SCAN", "program": "dft", "energy_above_hull_meV_per_atom": 237, "magnetic_order": "ferromagnetic"}, "notes_on_the_results": {"notes": ["In 10²¹ V/m², Vzz comes out as −0.27 (asymmetry 0.00) at Se. That isn't given as a value, since it changes much with the k-points.", "By Löwdin's projections, Cr's d orbitals hold 4.41 electrons, and dxy + dx²−y² − (dxz + dyz)/2 − dz² is −0.52, with z along the axis of Vzz. These counts move charge from anions to cations, so they compare only between sites with like neighbours, and to about 0.03 electron. A positive imbalance makes Vzz more positive, but uneven p orbitals, which aren't counted, often outweigh it.", "At Sn and F, a coarser mesh of k-points may change the gradient by up to a quarter, or by 0.04 × 10²¹ V/m² where it is small.", "The remaining notes are on the crystal's structure and ground state.", "The Cr ions lie on a symmetry axis and, by a rough count from the net moment, may have their d level partly filled, and no run started from a Jahn–Teller distortion that alternates from ion to ion. So r²SCAN could have missed a gap that needs such a distortion, or an order of the orbitals or charges."]}, "run_times": {"this_property": ["r²SCAN single point with electric field gradients (5 atoms, 4,312 k-points, spin-polarised): 34 s on 16 vCPUs (AMD EPYC).", "r²SCAN single point with electric field gradients (5 atoms, 1,936 k-points, spin-polarised): 58 s on 4 vCPUs (AMD EPYC).", "r²SCAN single point (5 atoms, 1,280 k-points, spin-polarised): 46 s on 4 vCPUs (AMD EPYC).", "Together these used 16 vCPU-minutes."]}}